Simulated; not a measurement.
{"formula": "AsS", "space_group": "Pbcn", "property": "band gap", "method": {"name": "HSE06, without phonons or spin–orbit coupling, but for the values that name the coupling", "program": "dft", "known_error": "In our tests on 150 semiconductors to which it gave 1 to 4 eV, HSE06 missed the measured gap by 0.3 eV on average, and was up to about 1 eV too narrow in ionic ones."}, "notes": ["Coordinates of k are in the reciprocal axes of the conventional cell."], "caution": "The crystal's structure or ground state is in some doubt; see the notes after the results.", "values": {"band_gap_eV": 1.21, "gap_type": "direct", "valence_top_at": "Γ", "conduction_bottom_at": "Γ", "least_direct_gap_eV": 1.21, "band_gap_with_spin_orbit_eV": 1.2}, "measured": ["Measured on AsS (P21/c): band gap 2.4 eV (single crystal, photoconductivity threshold).", "Measured on As4S4 (α-realgar, P21/c): band gap 2.4 eV."], "structure": {"cell": {"a": 7.481, "b": 10.343, "c": 18.463}, "sites": [["As", "8d", 0.1215, 0.1419, 0.202], ["As", "8d", 0.1283, 0.3723, 0.7936], ["As", "8d", 0.13, 0.0904, 0.9069], ["As", "8d", 0.1363, 0.393, 0.0338], ["S", "8d", 0.1124, 0.3903, 0.5431], ["S", "8d", 0.1161, 0.0672, 0.666], ["S", "8d", 0.1339, 0.1153, 0.4487], ["S", "8d", 0.1354, 0.4175, 0.3257]], "relaxed_in": "r²SCAN+rVV10", "starting_structure": "a calculated one from the Open Quantum Materials Database"}, "ground_state": {"method": "r²SCAN+rVV10", "program": "dft", "energy_above_hull_meV_per_atom": 24, "band_gap_eV": 0.75, "magnetic_order": "none"}, "notes_on_the_results": {"notes": ["The valence bands are as high at a point near k = (0.13, 0, 0), to within 0.01 eV.", "The gap with spin–orbit coupling is HSE06's, less the 0.01 eV that the coupling takes from the gap in r²SCAN on this structure.", "The remaining notes are on the crystal's structure and ground state.", "The crystal lies 24 meV per atom above another structure of this formula, a measured one (COD 4102905) in space group P2_1/c, made of separate As₄S₄ molecules."]}, "run_times": {"this_property": ["HSE06 single point with band energies (64 atoms, 4 k-points, bands at 1 k-point): 48 s on 32 vCPUs (AMD EPYC).", "r²SCAN single point, 2 runs (64 atoms): 16 s (8 k-points) and 33 s (30 k-points) on 16 vCPUs (AMD EPYC).", "r²SCAN single point with band energies, 4 runs (64 atoms, 24 k-points): from 25 s (bands at 4 k-points) to 57 s (bands at 36 k-points) on 16 vCPUs (AMD EPYC), summing to 2.3 min.", "r²SCAN+SOC single point with band energies (64 atoms, 12 k-points, with a search for the band edges over many further k-points): 2.1 min on 16 vCPUs (AMD EPYC).", "Together these used 1.8 vCPU-hours.", "Of these, the runs added for a study of the band edges with spin–orbit coupling (methods run: r²SCAN, r²SCAN+SOC) used 84 vCPU-minutes.", "A calculation may also rest on runs that weren't added for it."]}}